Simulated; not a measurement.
{"formula": "Ba2CaBi2", "space_group": "Cmc2_1", "property": "point defect", "of": {"defect": "K on Ba's site", "site": ["Ba", "4a", 0, 0.0361, 0]}, "method": {"name": "HSE06 supercell at one k-point, with the atoms held where r²SCAN+rVV10 left them after a search in PBEsol, and corrected for its size", "program": "VASP 6.6.1, with our DFT code for the band gap and the permittivities, and pydefect 0.10.1 for the correction"}, "notes": ["Only the nearest neighbours are listed, so longer bonds may be left out.", "A shallow level's depth isn't the hybrid's own, since the model takes its mass and permittivity from the study in r²SCAN.", "The remaining notes are on the crystal's structure and ground state.", "Without spin–orbit coupling, the gap in r²SCAN+rVV10 of a compound of Pb, Bi or Po can be far wider than the real one, as it is in PbTe and Bi₂Te₃.", "With spin–orbit coupling a gap in r²SCAN+rVV10 is usually too narrow, so it needn't be nearer the real one than the gap without."], "caution": "Some of these results are doubtful; see the notes after them.", "values": {"host_band_gap_eV": 1.36, "stable_charges": [0, -1], "transition_levels": [{"charges": "0/-1", "above_valence_band_eV": 0.04, "below_conduction_band_eV": 1.32, "kind": "shallow acceptor"}]}, "structure": {"cell": {"a": 5.169, "b": 19.292, "c": 8.694}, "sites": [["Ba", "4a", 0, 0.0361, 0], ["Ba", "4a", 0, 0.2018, 0.3338], ["Ca", "4a", 0, 0.404, 0.1521], ["Bi", "4a", 0, 0.1762, 0.7428], ["Bi", "4a", 0, 0.438, 0.7903]], "relaxed_in": "r²SCAN+rVV10", "starting_structure": "a calculated one from the Alexandria database"}, "ground_state": {"method": "r²SCAN+rVV10", "program": "our DFT code", "energy_above_hull_meV_per_atom": 1, "magnetic_order": "none"}, "notes_on_the_results": {"notes": ["Charges from +1 to −1 were calculated, in a supercell of 50 atoms whose images lie 13.2 Å apart. There, at one mean-value k-point, away from Γ, VASP relaxed nine defect structures with PBEsol, and then, with r²SCAN+rVV10, the best at each charge that the defect held. A relaxation stops, often at its first step in the second functional, once it is predicted to gain under 4 meV more in the first or 8 meV in the second, and that gain is counted. One that runs out of steps may have up to 50 meV left. The size correction (after Kumagai and Oba) uses a static permittivity of 14.4 to 15.3 by axis. Of two sites it is on the one that is lowest at a charge of −1, by 0.04 eV in PBEsol. Its other charges were started only there, and on another site its levels may differ.", "VASP then ran HSE06 on two of the defect's structures and on the perfect cell, with the atoms held. Those are the states that were stable in r²SCAN or might become so, and the hybrid hasn't tested any other charge. The valence-band top is the perfect cell's highest level, moved by r²SCAN's step from its k-point to the true top, and the gap of 1.4 eV is HSE06's by our DFT code. These values leave out spin–orbit coupling, which narrows the ground state's gap by 0.37 eV.", "As the Fermi level rises through the gap, the defect's charge goes from 0 to −1. (0/−1) is shallow: no deeper state of its hole was found, and a hydrogen-like model with a calculated band mass of 0.69 free-electron masses binds it by roughly 0.042 eV. No positive state was found to be stable in the gap.", "Counting from the valence-band top, the study from r²SCAN+rVV10's energies, in the same gap, has (0/−1) shallow, about 0.042 eV from the valence-band top by a hydrogen-like model.", "At a charge of −1, it has 5 Bi at 3.55 to 3.77 Å, 4 Ca at 3.79 to 4.06 Å and 1 Ba at 4.17 Å, where Ba had 5 Bi at 3.51 to 3.69 Å, 4 Ca at 3.86 to 4.14 Å and 1 Ba at 4.32 Å.", "In HSE06 some of the charge is in a band at a charge of 0, so that state is left out.", "These further numbers aren't settled. A state at a charge of 0 isn't counted, since some of the charge is in a band. If it is counted, then by HSE06's own states, at 0 and −1, (0/−1) lies 0.10 eV above the valence-band top. The energy of so spread a hole depends on the cell. At its one k-point, the perfect crystal's highest filled level lies 0.11 eV below the valence-band top, and the hole gains up to 0.06 eV by exchange with itself."], "on_the_method": {"known_error": "Only two deep acceptors' levels were checked, which were 0.06 and 0.13 eV deeper than measured."}}, "run_times": {"this_property": ["Our DFT code, r²SCAN single point, 2 runs (10 atoms): 14 s (24 k-points) and 33 s (120 k-points) on 4 vCPUs (AMD EPYC).", "Our DFT code, r²SCAN single point with band energies, 2 runs (10 atoms, 24 k-points): 16 s (bands at 8 k-points) and 36 s (bands at 49 k-points) on 4 vCPUs (AMD EPYC).", "Our DFT code, HSE06 single point with band energies (10 atoms, 48 k-points, bands at 1 k-point): 1.8 min on 32 vCPUs (AMD EPYC).", "Our DFT code, r²SCAN single point with band energies (10 atoms, 48 k-points, bands at 4 k-points): 19 s on 4 vCPUs (AMD EPYC).", "Our DFT code, r²SCAN DFPT Γ-point phonons, permittivity and Born charges with their ground state (10 atoms, 48 k-points, 324-point k-mesh for the density and further k-points of its own for the field's response): 2.6 min on 16 vCPUs (AMD EPYC).", "pydefect, finite-size charge corrections, 12 runs: 2 to 3 s each on 4 vCPUs, summing to 26 s.", "Its runs, timed or not, include those on the perfect crystal, and the semilocal search for the defect's structures."]}}